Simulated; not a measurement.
{"formula": "CoGeTe", "space_group": "Pbca", "property": "effective masses", "method": {"name": "r²SCAN without spin–orbit coupling or phonons, as the bare bands' conductivity masses, averaged over each edge's carriers at 300 K", "program": "The DFT code and BoltzTraP2 26.3.1", "known_error": "We have no test on the edges of a gap that may lie between d levels, whose masses depend strongly on the functional."}, "notes": ["A carrier's mass is the harmonic mean over directions.", "The distance to the next band is the least at one k-point, among the states within 0.1 eV of the edge.", "Coordinates of k are in the reciprocal axes of the conventional cell."], "caution": "Some of these results are doubtful; see the notes after them.", "structure": {"cell": {"a": 6.168, "b": 6.208, "c": 11.128}, "sites": [["Co", "8c", 0, 0.1105, 0.1108], ["Ge", "8c", 0.1631, 0.2256, 0.9315], ["Te", "8c", 0.1184, 0.0093, 0.6755]], "relaxed_in": "r²SCAN", "starting_structure": "a calculated one from the Materials Project"}, "values": {"electron_mass_mₑ": 0.8, "electron_masses_by_direction_mₑ": {"along a": 0.43, "along b": 0.95, "along c": 2.6}, "electron_density_of_states_mass_mₑ": 0.98, "effective_density_of_conduction_states_at_300_K_per_cm3": 2.4e+19, "conduction_bottom_at": "Γ", "distance_to_the_next_conduction_band_eV": 0.02, "hole_mass_mₑ": 0.69, "hole_masses_by_direction_mₑ": {"along b": 0.48, "along a": 0.74, "along c": 1.1}, "hole_density_of_states_mass_mₑ": 1.5, "effective_density_of_valence_states_at_300_K_per_cm3": 4.4e+19, "valence_top_at": "near k = (0, 0.16, 0.14)", "distance_to_the_next_valence_band_eV": 0.16}, "ground_state": {"method": "r²SCAN", "program": "dft", "energy_above_hull_meV_per_atom": 18, "magnetic_order": "none"}, "notes_on_the_results": {"notes": ["The gap of these bands, 0.25 eV, is well under HSE06's with spin–orbit coupling, 0.78, but HSE06 can overstate the gaps of such compounds, so either may be the nearer.", "The remaining notes are on the crystal's structure and ground state.", "The ground state's band edges weren't searched for again with spin–orbit coupling, so its gap with that may be too wide.", "In r²SCAN, a gap as narrow as this crystal's is often half the real one, or less."]}, "run_times": {"this_property": ["r²SCAN single point with band energies, 6 runs (24 atoms, 75 k-points): from 15 s (bands at 36 k-points) to 65 s (bands at 320 k-points) on 16 vCPUs (AMD EPYC), summing to 4.5 min.", "r²SCAN single point with band energies (24 atoms, 75 k-points, bands at 1 k-point): 34 s on 4 vCPUs (AMD EPYC).", "BoltzTraP2, band interpolation and Boltzmann transport (24 atoms, 9 bands, 586 irreducible k-points): 14 s on 4 vCPUs (Intel Xeon).", "Together these used 76 vCPU-minutes."]}}